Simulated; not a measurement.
{"formula": "LaCo2Al9", "space_group": "P6/mmm", "property": "relaxed structure and formation energy", "method": {"name": "r²SCAN", "program": "dft", "known_error": "On alloys and other crystals with few anions or none in our tests, it missed measured formation enthalpies by 0.05 eV per atom and volumes by 1.5% on average. Its competing phases and elements may have used one too. Put on one zero, their energies agreed within 0.13 meV per atom in nine of ten, but about one magnetic run in fifty ended in another state."}, "notes": ["A learned potential took the relaxation's first steps, and DFT finished it. No distortion of lower symmetry was looked for, except any that an order of spins or orbitals brings, so the crystal may be unstable against one.", "The hull is built from a list of measured and predicted phases of these elements, in the same method. Most of those were relaxed by a learned potential and then loosely by DFT, which in a few left the potential's cell as it was.", "In our tests the cohesive energies of 22 transition metals missed by 0.4 eV per atom on average, and a compound carries its elements' errors in proportion.", "The states at the Fermi level are averaged over about 0.1 eV.", "A label such as Al1 counts that element's sites, in the structure's order.", "The formation energy is relative to double hcp La, ferromagnetic fcc Co (lower in r²SCAN than its usual form) and fcc Al.", "Our list of phases has no other structure of this formula, so none was compared.", "r²SCAN puts the magnetic metals Cr, Fe and Co too low in energy beside many of their compounds, so one that has been made can seem unstable, most of all where that element is among its competing phases. In our tests, the formation energies of CoSb, Co₂P, Zr₂Co, HfCo₂, FeGe, FeSi and Cr₃Si lay about 0.1 to 0.2 eV per atom above measured ones, but those of Pt's alloys with Cr or Fe (CrPt₃, FePt, FePt₃ and Fe₃Pt) lay about as far below."], "structure": {"cell": {"a": 7.784, "c": 3.899}, "sites": [["La", "1a", 0, 0, 0], ["Co", "2c", "1/3", "2/3", 0], ["Al", "3f", 0.5, 0, 0], ["Al", "6m", 0.2137, 0.4274, 0.5]], "relaxed_in": "r²SCAN", "before_relaxation": {"source": "a calculated one, made by putting other elements into a structure from the Materials Project or the Crystallography Open Database and relaxing it with the learned potential PET-OMat", "space_group": "P6/mmm", "cell": {"a": 7.844, "c": 3.901}, "sites": [["La", "1a", 0, 0, 0], ["Co", "2c", "1/3", "2/3", 0], ["Al", "3f", 0.5, 0, 0], ["Al", "6m", 0.2124, 0.4248, 0.5]]}}, "values": {"formation_energy_eV_per_atom": -0.418, "energy_above_hull_meV_per_atom": 0, "cohesive_energy_eV_per_atom": 4.23, "band_gap_eV": 0.0, "states_at_fermi_level_per_eV_per_atom": 0.3, "unenhanced_sommerfeld_coefficient_mJ_per_K2_per_mol_of_atoms": 0.7, "density_g_per_cm3": 4.06, "volume_Å3_per_atom": 17.05, "magnetic_order": "none", "dimensions_of_bonding": 3, "is_polar": false, "nearest_neighbours_Å": {"Co–Al": 2.25, "La–Al": 3.48}, "neighbours": {"La": "18 Al (12 at 3.48 and 6 at 3.89 Å) and 2 La at 3.90 Å", "Co": "9 Al (3 at 2.25 and 6 at 2.53 Å)", "Al1": "2 Co at 2.25 Å (180° apart), 8 Al at 2.80 Å and 2 La at 3.89 Å", "Al2": "2 Co at 2.53 Å (101° apart), 8 Al (2 at 2.79, 4 at 2.80 and 2 at 2.88 Å) and 2 La at 3.48 Å"}, "shortest_distances_of_other_pairs_Å": {"Co–Co": 3.9}, "lowest_mixture_of_other_formulas": [{"formula": "CoAl3", "space_group": "P6_3/mmc", "share_of_atoms": 0.667, "formation_energy_eV_per_atom": -0.366, "structure_is_by_analogy": true}, {"formula": "LaAl3", "space_group": "P6_3/mmc", "share_of_atoms": 0.333, "formation_energy_eV_per_atom": -0.481, "structure_is_from": "the Materials Project"}], "energy_above_that_mixture_meV_per_atom": -13}, "notes_on_the_results": {"notes": ["The relaxed crystal is itself among the listed phases, one from Alexandria.", "No lower state came from starting with parallel or opposed spins.", "It has no gap, as the valence and conduction bands overlap, by at least 0.29 eV."]}, "run_times": {"relaxation_and_ground_state": ["The learned potential PET-OMat, first guess at the structure, which DFT may not use (12 atoms): 8 s on 4 vCPUs (AMD EPYC).", "r²SCAN single point, 9 runs (12 atoms): from 5 s (324 k-points, light settings) to 35 s (225 k-points, spin-polarised, light settings) on 4 vCPUs, summing to 1.9 min.", "r²SCAN single point, 3 runs (24 atoms, spin-polarised, light settings): from 8 s (5×5×5 k-mesh) to 16 s (162 k-points) on 16 vCPUs (AMD EPYC), summing to 33 s.", "r²SCAN relaxation (12 atoms, 250 k-points, 5 steps): 11 s on 4 vCPUs (Intel Xeon 6975P-C).", "r²SCAN single point with band energies, 3 runs (12 atoms, 250 k-points): from 8 s (bands at 23 k-points) to 35 s (bands at 316 k-points) on 4 vCPUs (Intel Xeon), summing to 61 s.", "r²SCAN single point with band energies (12 atoms, 250 k-points, bands at 37 k-points): 3 s on one H100 GPU.", "Together these used 22 vCPU-minutes and 3 s of an H100."]}}